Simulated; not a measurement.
{"material": "MoP", "structure_type": "space group P-6m2", "space_group": "P-6m2 (187)", "method": "Plane-wave PAW DFT, on a perfect, fully ordered crystal. r²SCAN, PBEsol and RPBE each relaxed it at 0 K within its space group, and searched its primitive cell for a lower electronic or magnetic state. Each keeps its own lattice. The main method is r²SCAN, whose lattice and moments any further method takes, with no such search. Spin–orbit coupling is left out unless it's named. The linearised Boltzmann equation was solved with harmonic phonons and their couplings from density-functional perturbation theory. It leaves out thermal expansion, anharmonicity, defects, and scattering by other electrons or by spins. A mean resistivity is that of the mean conductivity. A mean free path is the Fermi surface's ρλ over the resistivity, unless it's weighted by the current.", "lab_check": "This method missed its lab check. At room temperature the main method differed from the measured phonon-limited resistivities of 10 compounds by a factor of 1.6 on average (7 too low). Studies of one compound can differ by 70%. It differed from 16 less certain values, most of which include defects' resistance, by a factor of 1.9 on average (15 too low).", "conventional_cell_by_method": {"r²SCAN": {"a_A": 3.2352, "c_A": 3.1813}, "PBEsol": {"a_A": 3.2068, "c_A": 3.1735}, "RPBE": {"a_A": 3.257, "c_A": 3.2063}}, "primitive_cell_in_r²SCAN": {"vectors_A": [[3.2352, 0.0, 0.0], [-1.6176, 2.8018, 0.0], [0.0, 0.0, 3.1813]], "fractional_sites": [["Mo", 0.0, 0.0, 0.0], ["P", 0.3333, 0.6667, 0.5]]}, "by_method": {"r²SCAN": {"resistivity_uohm_cm": {"295 K": {"along a": 12.2, "along c": 8.99, "mean": 10.9}, "373 K": {"along a": 16.3, "along c": 12.1, "mean": 14.6}, "673 K": {"along a": 31.1, "along c": 23.6, "mean": 28.1}}, "at_295_K": {"mean_free_path_nm": {"along a": 10.6, "along c": 10.2}, "current_weighted_mean_free_path_nm": {"along a": 10.9, "along c": 10.9}}, "on_the_0_K_Fermi_surface": {"electron_phonon_coupling": 0.28, "transport_coupling": {"along a": 0.325, "along c": 0.354}, "log_mean_phonon_meV": 28.8, "squared_plasma_energy_eV2": {"along a": 27.0, "along c": 37.1}}}, "PBEsol": {"resistivity_uohm_cm": {"295 K": {"along a": 11.2, "along c": 8.16, "mean": 9.95}, "373 K": {"along a": 14.9, "along c": 11.0, "mean": 13.3}, "673 K": {"along a": 28.5, "along c": 21.5, "mean": 25.7}}, "at_295_K": {"mean_free_path_nm": {"along a": 11.1, "along c": 10.9}, "current_weighted_mean_free_path_nm": {"along a": 11.4, "along c": 11.7}}, "on_the_0_K_Fermi_surface": {"electron_phonon_coupling": 0.268, "transport_coupling": {"along a": 0.305, "along c": 0.326}, "log_mean_phonon_meV": 28.6, "squared_plasma_energy_eV2": {"along a": 27.7, "along c": 37.5}}}, "RPBE": {"resistivity_uohm_cm": {"295 K": {"along a": 12.8, "along c": 9.41, "mean": 11.4}, "373 K": {"along a": 17.0, "along c": 12.6, "mean": 15.2}, "673 K": {"along a": 32.3, "along c": 24.5, "mean": 29.2}}, "at_295_K": {"mean_free_path_nm": {"along a": 10.1, "along c": 9.72}, "current_weighted_mean_free_path_nm": {"along a": 10.3, "along c": 10.4}}, "on_the_0_K_Fermi_surface": {"electron_phonon_coupling": 0.273, "transport_coupling": {"along a": 0.313, "along c": 0.34}, "log_mean_phonon_meV": 27.5, "squared_plasma_energy_eV2": {"along a": 25.2, "along c": 34.3}}}, "r²SCAN with spin–orbit coupling": {"resistivity_uohm_cm": {"295 K": {"along a": 12.3, "along c": 9.05, "mean": 11.0}, "373 K": {"along a": 16.4, "along c": 12.2, "mean": 14.7}, "673 K": {"along a": 31.3, "along c": 23.7, "mean": 28.3}}, "at_295_K": {"mean_free_path_nm": {"along a": 10.5, "along c": 10.1}, "current_weighted_mean_free_path_nm": {"along a": 10.8, "along c": 10.8}}, "on_the_0_K_Fermi_surface": {"electron_phonon_coupling": 0.282, "transport_coupling": {"along a": 0.326, "along c": 0.356}, "log_mean_phonon_meV": 28.8, "squared_plasma_energy_eV2": {"along a": 26.9, "along c": 37.0}}}}, "mean_resistivity_at_295_K": {"range_across_methods_as_percent_of_their_mean": 14.0, "over_copper's_in_the_same_functional": {"r²SCAN": 6.58, "PBEsol": 6.14, "RPBE": 6.12, "r²SCAN with spin–orbit coupling": 6.63}}, "convergence_in_r²SCAN_at_295_K": {"meshes": {"electrons": [20, 20, 20], "phonons": [5, 5, 4], "scattering": [20, 20, 20]}, "compared_with": {"electrons": [35, 35, 30], "phonons": [7, 7, 6], "scattering": [28, 28, 28]}, "largest_change_of_the_resistivity_along_an_axis_percent": -0.1}, "run_times": ["r²SCAN relaxation of the crystal, with a search for lower electronic states, in the DFT code (2 atoms): 79 s on 16 vCPUs (Intel Xeon).", "PBEsol relaxation of the crystal, with a search for lower electronic states, in the DFT code (2 atoms): 14 s on 32 vCPUs (AMD EPYC).", "RPBE relaxation of the crystal, with a search for lower electronic states, in the DFT code (2 atoms): 25 s on 32 vCPUs (Intel Xeon).", "r²SCAN phonons and phonon-limited resistivity, in the DFT code, 3 runs (2 atoms): 45 to 114 s each on one H100.", "PBEsol phonons and phonon-limited resistivity, in the DFT code (2 atoms): 34 s on one H100.", "RPBE phonons and phonon-limited resistivity, in the DFT code (2 atoms): 62 s on one H100.", "r²SCAN with spin–orbit coupling phonons and phonon-limited resistivity, in the DFT code (2 atoms): 72 s on one H100.", "PBEsol phonons and phonon-limited resistivity, in the DFT code (2 atoms): 221 s on 32 vCPUs (AMD EPYC 9755).", "RPBE phonons and phonon-limited resistivity, in the DFT code (2 atoms): 171 s on 32 vCPUs (Intel Xeon).", "r²SCAN with spin–orbit coupling phonons and phonon-limited resistivity, in the DFT code (2 atoms): 7,148 s on 32 vCPUs (Intel Xeon)."]}